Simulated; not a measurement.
{"formula": "NiAuIn2", "space_group": "Imm2", "property": "Mössbauer parameters", "of": {"nucleus": "197Au"}, "method": {"name": "r²SCAN", "program": "dft", "known_error": "Those of linear gold(I) were 11 to 38% too small, and those of square-planar gold(III) up to 1.9 mm/s off, most of all where the measured one is near zero."}, "notes": ["Spin–orbit coupling is left out, which can move the gradients at and beside Au and In. In our tests it moved some heavy elements' by next to nothing, and Bi's in Bi₂Se₃ by over half.", "Where the asymmetry is near 1, the signs and Vzz's axis say little."], "structure": {"cell": {"a": 2.942, "b": 4.282, "c": 11.853}, "sites": [["Ni", "2a", 0, 0, 0], ["Au", "2b", 0, 0.5, 0.3045], ["In", "2a", 0, 0, 0.4773], ["In", "2b", 0, 0.5, 0.6881]], "relaxed_in": "r²SCAN", "starting_structure": "a calculated one from the Alexandria database"}, "values": {"sites": {"Au": {"isomer_shift_mm_per_s": null, "quadrupole_splitting_mm_per_s": 1.52, "Vzz_1e21_V_per_m2": 12.7, "asymmetry": 0.92, "Vzz_axis": "along b"}}}, "ground_state": {"method": "r²SCAN", "program": "dft", "energy_above_hull_meV_per_atom": 88, "magnetic_order": "none"}, "notes_on_the_results": {"notes": ["The parameters are for atoms at rest. Velocities are for the γ ray of 77.3 keV. The splitting has the sign of eQVzz, for the ground level's tabulated quadrupole moment Q of +547 mb (Stone, IAEA, INDC(NDS)-0833, 2021).", "At Au the isomer shift comes out as +2.01 mm/s.", "By Löwdin's projections in the DFT code, Au's d orbitals hold 9.67 electrons, and dxy + dx²−y² − (dxz + dyz)/2 − dz² is +0.03, with z along the axis of Vzz. These counts move charge from anions to cations, so they compare only between sites with like neighbours, and to about 0.03 electron. A positive imbalance makes Vzz more positive, but uneven p orbitals, which aren't counted, often outweigh it.", "The isomer shift is against a source in Pt, from the density at the nucleus by a straight line that is fitted to the measured shifts of 12 sites. It misses those by nearly a fifth of their range, so the shift isn't given as a value."]}, "run_times": {"this_property": ["r²SCAN single point with electric field gradients (4 atoms, 15,000 k-points): 52 s on 16 vCPUs (Intel Xeon).", "r²SCAN single point with electric field gradients on a coarser k-mesh as a check (4 atoms, 6,000 k-points): 1.7 min on 4 vCPUs (Intel Xeon).", "r²SCAN single point (4 atoms, 3,072 k-points): 59 s on 4 vCPUs (AMD EPYC).", "Together these used 25 vCPU-minutes."]}}